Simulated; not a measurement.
{"material": "amorphous SiO₂/largely crystalline HfO₂ with an oxide layer of 75% Ba and 25% Nb", "family": "dipole layers between amorphous silica and largely crystalline hafnia", "design": {"dopant": "Nb", "codopant": "Ba", "share": 75}, "added_cations_1e14_per_cm2": {"Ba": 5.44, "Nb": 1.81}, "method": "Learned potentials made this structure. NEP89 quenched the two films, and PET-MAD relaxed them, and then, with every mass set to 25 u, melted the middle of the stack at 5000 K, held it at 3200 K for 4.5 ps, cooled it to 1400 K in 9 ps and then to 100 K, and relaxed it. r²SCAN at 500 eV (PAW, Γ point, dipole correction) then relaxed it for up to 12 steps, towards 0.12 eV/Å. Atoms tagged 0 stayed where the potentials put them, and those tagged 2 moved as one body. The undoped stacks' and crystalline oxides' values were calculated beforehand in the DFT code, with the same PAW files. A threshold shift is the vacuum step of a blank, which is the same stack with a layer of HfO₂, less this stack's.", "check_against_measurements": "This method missed its check: for six elements, differences between mean shifts were 0.32 V off, where 0.25 was allowed and predicting no change gives 0.44. That supports a large change's direction, and not its size. The other quantities are unchecked. No measured shift was compared for Ba. No measured shift was compared for Nb.", "limits": "There is no silicon channel, gate metal or fixed charge, and the layer was put at the interface by hand. The potentials have no explicit long-range electrostatics. PET-MAD's energies favour large dipoles more than r²SCAN's do, so it probably exaggerates differences between layers. The slab's free faces can set its gap. The melt's height is fixed by an assumed volume for each oxide, which the added thickness mostly repeats.", "note": "This is one small glass. Its step scatters from glass to glass by 0.6 to 1.2 V, depending on the layer, so only the mean of many is a prediction. A state's shares are as the DFT code divides it among the atoms, and another division would give other shares.", "zero_of_the_shifts": "The blank only adds HfO₂ to HfO₂, which should shift nothing, yet its vacuum step lies 0.26 ± 0.05 V from that of the stack with no layer, for an unknown cause. So the zero of these shifts is unsure by about that much, and those from the blank were mostly more negative than the measured ones.", "threshold_shift_of_all_cells_V": {"mean": -1.18, "standard_error": 0.075, "cells": 127, "mean_from_the_stack_with_no_layer": -0.92}, "r2SCAN": {"vacuum_step_hafnia_less_silica_eV": -0.36, "slab_gap_eV": 3.335, "highest_filled_state_shares": {"Si": 0.0, "O": 0.86, "Hf": 0.0, "Nb": 0.0, "Ba": 0.14}, "lowest_empty_state_shares": {"Si": 0.0, "O": 0.36, "Hf": 0.03, "Nb": 0.58, "Ba": 0.02}, "threshold_shift_V": -1.18, "largest_force_left_eV_per_angstrom": 0.139, "dopants": {"Ba": {"effective_coordination_number": 5.11, "oxygen_bond_angstrom": 2.711, "share_of_its_oxygens_on_Si": 0.62, "share_of_its_oxygens_on_Hf": 0.35}, "Nb": {"effective_coordination_number": 4.55, "oxygen_bond_angstrom": 1.922, "share_of_its_oxygens_on_Si": 0.11, "share_of_its_oxygens_on_Hf": 0.56}}, "Si_O_Si_bridges": 45, "oxygens_on_one_Si": 7, "O_O_bonds": 0}, "structure_from_the_learned_potentials": {"cell_angstrom": [10.5, 10.5, 30.0], "elements": "Si O Si O O O O Si Si Si O Si Si O O O O O Si O O O Si Si O O Si O O Si Si O Si O O O O O Si O O Si O O O O O Si Si O O O O Si Si O O O O O O Si Si O O O O Si O Si O O O Hf Hf O Hf Hf O Hf Hf O O O O O O O O O Hf Hf Hf O O O O O O O Hf Hf Hf Hf O O O O Hf O O O Hf O O Hf O O O O O Hf O O O O O Hf O O O O Hf O Hf Hf Hf Hf O O O O O Hf Nb O Ba O O O O O O Ba O O Ba Ba Nb O Ba O Ba", "tags": "1111100100001101100111010101011000010011100001010010110000011100101110112221112112112111112221111212111212121111121222121121221211121111121112211111111111111111111", "positions_angstrom": [[6.287, 6.289, 9.736], [8.149, 6.892, 12.951], [1.707, 4.176, 10.613], [3.158, 1.23, 12.204], [6.98, 0.596, 9.39], [4.228, 0.771, 6.06], [3.615, 0.023, 8.414], [10.102, 6.004, 10.082], [8.544, 1.323, 6.176], [1.654, 8.799, 6.68], [7.317, 7.693, 6.157], [6.32, 3.353, 6.212], [8.264, 5.407, 13.65], [7.34, 2.971, 10.183], [10.498, 6.438, 8.601], [6.755, 5.438, 11.053], [9.094, 4.767, 10.106], [3.289, 8.769, 6.511], [4.272, 9.977, 7.029], [6.985, 7.808, 10.616], [8.79, 9.264, 12.207], [6.828, 5.281, 14.459], [1.027, 1.058, 5.891], [6.3, 2.114, 9.288], [3.034, 5.487, 8.077], [4.959, 1.94, 10.268], [7.544, 6.204, 6.8], [9.612, 7.32, 10.85], [8.376, 9.32, 8.04], [4.758, 1.865, 11.948], [7.836, 4.239, 10.993], [3.107, 3.1, 7.186], [0.102, 6.146, 7.021], [7.594, 2.522, 5.627], [7.888, 10.376, 5.76], [8.708, 1.422, 12.385], [9.104, 5.886, 6.492], [1.35, 9.315, 8.222], [1.678, 1.352, 11.571], [9.584, 0.109, 10.136], [0.877, 5.523, 10.993], [2.081, 4.222, 7.721], [1.308, 1.248, 7.497], [0.946, 4.78, 6.714], [2.177, 1.953, 5.113], [1.337, 2.948, 11.586], [8.712, 1.345, 7.82], [8.269, 7.83, 11.624], [7.343, 9.203, 6.76], [6.665, 4.953, 6.219], [4.978, 3.214, 12.737], [1.139, 9.95, 5.633], [5.53, 0.618, 12.616], [4.025, 5.436, 9.366], [8.544, 0.18, 8.944], [5.803, 9.532, 7.152], [6.145, 2.661, 7.69], [0.892, 7.412, 6.372], [7.179, 6.339, 8.378], [8.225, 4.158, 12.563], [1.377, 3.721, 9.098], [9.464, 0.221, 11.794], [2.012, 0.276, 8.608], [4.918, 3.121, 5.375], [3.24, 4.742, 10.647], [10.025, 1.533, 5.531], [1.818, 0.824, 10.06], [6.353, 5.095, 16.058], [5.447, 4.805, 9.104], [3.613, 2.255, 5.886], [4.686, 6.908, 9.816], [9.661, 5.252, 14.384], [2.134, 9.714, 23.038], [9.14, 8.043, 24.168], [0.401, 5.606, 22.56], [9.004, 7.066, 18.731], [9.15, 2.746, 21.958], [9.241, 2.599, 17.951], [9.149, 4.616, 23.066], [4.288, 5.495, 18.506], [5.649, 7.904, 20.447], [7.39, 6.798, 24.296], [7.504, 1.554, 18.005], [7.346, 1.18, 21.757], [5.638, 1.65, 23.743], [3.864, 8.814, 20.667], [7.352, 9.02, 20.86], [0.31, 1.328, 17.974], [0.385, 3.733, 21.512], [0.229, 6.303, 16.552], [3.881, 0.315, 23.575], [7.382, 0.314, 23.587], [5.637, 8.051, 24.162], [5.705, 9.822, 19.16], [3.885, 3.645, 21.545], [2.382, 6.279, 18.822], [2.109, 9.954, 19.451], [3.892, 9.237, 24.878], [9.092, 9.91, 19.317], [9.14, 1.646, 23.759], [0.349, 0.401, 19.881], [2.147, 2.419, 17.813], [3.938, 0.28, 19.801], [3.9, 5.609, 22.559], [4.263, 6.122, 20.554], [2.139, 1.65, 23.741], [7.395, 6.413, 20.682], [2.129, 7.144, 22.362], [7.505, 5.567, 18.844], [3.854, 1.077, 21.704], [9.158, 1.891, 20.03], [2.039, 2.053, 19.889], [2.124, 2.717, 21.915], [5.651, 4.623, 23.055], [5.986, 4.304, 18.773], [0.379, 0.312, 23.586], [5.631, 7.143, 22.356], [3.89, 6.796, 24.299], [9.445, 3.178, 16.052], [0.386, 9.232, 24.887], [0.599, 0.336, 12.251], [7.38, 0.454, 19.862], [7.38, 9.236, 24.887], [0.911, 4.127, 17.694], [2.15, 4.62, 23.057], [0.391, 6.792, 24.305], [7.392, 3.71, 21.489], [7.405, 5.607, 22.558], [9.17, 4.424, 18.867], [9.107, 8.923, 16.195], [3.675, 1.056, 17.883], [5.639, 9.716, 23.026], [5.496, 2.193, 17.608], [0.36, 9.025, 20.965], [0.317, 5.862, 18.628], [9.117, 8.086, 20.476], [5.636, 2.718, 21.903], [2.136, 8.046, 24.167], [0.367, 6.397, 20.603], [5.569, 1.783, 19.855], [0.405, 1.187, 21.773], [9.143, 7.14, 22.36], [9.134, 9.71, 23.041], [2.002, 7.98, 20.292], [0.185, 8.223, 16.694], [5.788, 7.028, 18.633], [1.049, 7.486, 13.271], [3.417, 8.206, 13.028], [4.91, 5.792, 16.354], [3.747, 3.636, 17.847], [0.766, 8.095, 18.487], [7.516, 5.872, 16.845], [6.234, 3.491, 16.215], [7.198, 1.995, 14.244], [1.774, 5.164, 14.505], [5.588, 0.796, 16.144], [6.712, 8.811, 16.874], [4.198, 5.51, 13.528], [0.582, 4.307, 15.638], [1.676, 2.738, 15.765], [3.484, 10.462, 14.691], [1.428, 8.881, 15.535], [4.671, 9.268, 11.052]]}, "structure_after_r2SCAN": {"cell_angstrom": [10.5, 10.5, 30.0], "elements": "Si O Si O O O O Si Si Si O Si Si O O O O O Si O O O Si Si O O Si O O Si Si O Si O O O O O Si O O Si O O O O O Si Si O O O O Si Si O O O O O O Si Si O O O O Si O Si O O O Hf Hf O Hf Hf O Hf Hf O O O O O O O O O Hf Hf Hf O O O O O O O Hf Hf Hf Hf O O O O Hf O O O Hf O O Hf O O O O O Hf O O O O O Hf O O O O Hf O Hf Hf Hf Hf O O O O O Hf Nb O Ba O O O O O O Ba O O Ba Ba Nb O Ba O Ba", "tags": "1111100100001101100111010101011000010011100001010010110000011100101110112221112112112111112221111212111212121111121222121121221211121111121112211111111111111111111", "positions_angstrom": [[6.285, 6.315, 9.732], [8.274, 6.998, 12.841], [1.708, 4.209, 10.614], [3.201, 1.246, 12.2], [7.01, 0.63, 9.421], [4.228, 0.771, 6.06], [3.615, 0.023, 8.414], [10.098, 6.082, 10.091], [8.544, 1.323, 6.176], [1.654, 8.799, 6.68], [7.317, 7.693, 6.157], [6.32, 3.353, 6.212], [8.38, 5.557, 13.597], [7.356, 3.04, 10.178], [10.498, 6.438, 8.601], [6.664, 5.468, 11.094], [9.004, 4.928, 10.11], [3.289, 8.769, 6.511], [4.272, 9.977, 7.029], [7.026, 7.82, 10.554], [8.754, 9.391, 12.137], [6.931, 5.525, 14.372], [1.027, 1.058, 5.891], [6.322, 2.148, 9.304], [3.034, 5.487, 8.077], [4.989, 1.959, 10.279], [7.544, 6.204, 6.8], [9.694, 7.477, 10.772], [8.376, 9.32, 8.04], [4.816, 1.849, 11.958], [7.802, 4.316, 11.011], [3.107, 3.1, 7.186], [0.102, 6.146, 7.021], [7.594, 2.522, 5.627], [7.888, 10.376, 5.76], [8.779, 1.555, 12.268], [9.104, 5.886, 6.492], [1.35, 9.315, 8.222], [1.723, 1.376, 11.564], [9.639, 0.136, 10.083], [0.839, 5.53, 10.999], [2.081, 4.222, 7.721], [1.308, 1.248, 7.497], [0.946, 4.78, 6.714], [2.177, 1.953, 5.113], [1.374, 2.968, 11.584], [8.712, 1.345, 7.82], [8.324, 7.943, 11.533], [7.343, 9.203, 6.76], [6.665, 4.953, 6.219], [5.036, 3.19, 12.762], [1.139, 9.95, 5.633], [5.586, 0.618, 12.642], [4.033, 5.468, 9.355], [8.544, 0.18, 8.944], [5.803, 9.532, 7.152], [6.145, 2.661, 7.69], [0.892, 7.412, 6.372], [7.179, 6.339, 8.378], [8.281, 4.268, 12.558], [1.378, 3.734, 9.101], [9.501, 0.309, 11.732], [2.012, 0.276, 8.608], [4.918, 3.121, 5.375], [3.236, 4.784, 10.634], [10.025, 1.533, 5.531], [1.853, 0.847, 10.054], [6.518, 5.395, 15.977], [5.444, 4.811, 9.106], [3.613, 2.255, 5.886], [4.701, 6.946, 9.743], [9.77, 5.441, 14.342], [2.446, 10.029, 22.942], [9.452, 8.357, 24.073], [0.713, 5.921, 22.464], [9.294, 7.368, 18.591], [9.464, 3.059, 21.873], [9.538, 2.87, 17.894], [9.462, 4.931, 22.97], [4.56, 5.815, 18.434], [5.942, 8.237, 20.362], [7.703, 7.112, 24.201], [7.792, 1.863, 17.932], [7.654, 1.499, 21.662], [5.95, 1.965, 23.647], [4.154, 9.148, 20.597], [7.658, 9.335, 20.772], [0.616, 1.615, 17.922], [0.701, 4.043, 21.414], [0.545, 6.546, 16.402], [4.193, 0.63, 23.48], [7.694, 0.629, 23.491], [5.95, 8.366, 24.066], [5.99, 10.136, 19.084], [4.196, 3.969, 21.444], [2.654, 6.563, 18.736], [2.405, 10.225, 19.322], [4.205, 9.552, 24.783], [9.395, 10.209, 19.232], [9.453, 1.961, 23.663], [0.658, 0.676, 19.808], [2.416, 2.751, 17.79], [4.205, 0.591, 19.727], [4.213, 5.924, 22.463], [4.531, 6.477, 20.467], [2.452, 1.965, 23.645], [7.712, 6.733, 20.576], [2.441, 7.458, 22.266], [7.777, 5.888, 18.728], [4.169, 1.398, 21.619], [9.467, 2.189, 19.945], [2.37, 2.307, 19.838], [2.441, 3.031, 21.844], [5.963, 4.938, 22.96], [6.27, 4.614, 18.704], [0.692, 0.627, 23.49], [5.943, 7.458, 22.26], [4.202, 7.11, 24.204], [9.737, 3.345, 15.948], [0.698, 9.547, 24.791], [0.625, 0.369, 12.225], [7.681, 0.751, 19.783], [7.692, 9.55, 24.791], [1.152, 4.398, 17.617], [2.462, 4.935, 22.961], [0.703, 7.106, 24.21], [7.707, 4.026, 21.398], [7.718, 5.922, 22.462], [9.425, 4.722, 18.742], [9.404, 9.194, 16.07], [3.94, 1.377, 17.793], [5.952, 10.03, 22.931], [5.772, 2.526, 17.594], [0.669, 9.311, 20.864], [0.588, 6.161, 18.52], [9.417, 8.378, 20.364], [5.949, 3.038, 21.816], [2.449, 8.361, 24.071], [0.646, 6.697, 20.493], [5.86, 2.096, 19.772], [0.709, 1.496, 21.684], [9.456, 7.454, 22.265], [9.446, 10.025, 22.945], [2.31, 8.265, 20.187], [0.482, 8.49, 16.569], [6.077, 7.348, 18.551], [1.114, 7.6, 13.187], [3.417, 7.882, 12.639], [5.097, 6.106, 16.315], [4.02, 3.954, 17.839], [1.049, 8.37, 18.37], [7.722, 6.156, 16.721], [6.414, 3.79, 16.142], [7.339, 2.165, 14.195], [1.875, 5.22, 14.272], [5.86, 1.108, 16.117], [6.979, 9.121, 16.756], [4.328, 5.59, 13.373], [0.778, 4.528, 15.559], [1.993, 2.952, 15.743], [3.559, 11.171, 14.982], [1.738, 9.16, 15.447], [4.66, 9.257, 11.07]]}, "run_times": ["melt and quench of 2 cells with the learned potential PET-MAD, 64 runs (163 atoms): 2,901 to 10,385 s each on 4 vCPUs (AMD EPYC, Intel Xeon).", "r²SCAN relaxation, 127 runs (163 atoms): 127 to 1,508 s each on 16 vCPUs (AMD EPYC, Intel Xeon).", "HSE06 single point, 4 runs (163 atoms): 476 to 915 s each on 16 vCPUs (AMD EPYC, Intel Xeon)."]}